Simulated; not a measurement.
{"material": "amorphous SiO₂/largely crystalline HfO₂ with an oxide layer of 50% C and 50% Ca", "family": "dipole layers between amorphous silica and largely crystalline hafnia", "design": {"dopant": "C", "codopant": "Ca", "share": 50}, "added_cations_1e14_per_cm2": {"C": 3.63, "Ca": 3.63}, "method": "Learned potentials made this structure. NEP89 quenched the two films, and PET-MAD relaxed them, and then, with every mass set to 25 u, melted the middle of the stack at 5000 K, held it at 3200 K for 4.5 ps, cooled it to 1400 K in 9 ps and then to 100 K, and relaxed it. r²SCAN at 500 eV (PAW, Γ point, dipole correction) then relaxed it for up to 12 steps, towards 0.12 eV/Å. Atoms tagged 0 stayed where the potentials put them, and those tagged 2 moved as one body. The undoped stacks' and crystalline oxides' values were calculated beforehand in the DFT code, with the same PAW files. A threshold shift is the vacuum step of a blank, which is the same stack with a layer of HfO₂, less this stack's. In trials with C alone, no chain of bonds joined the silica to the hafnia in 12 of 16 cells. The shift of such a cell is that of two separate faces with the oxide between them, and not of a bonded gate stack. About half of the carbon was free CO₂.", "check_against_measurements": "This method missed its check: for six elements, differences between mean shifts were 0.32 V off, where 0.25 was allowed and predicting no change gives 0.44. That supports a large change's direction, and not its size. The other quantities are unchecked. No measured shift was compared for C. No measured shift was compared for Ca.", "limits": "There is no silicon channel, gate metal or fixed charge, and the layer was put at the interface by hand. The potentials have no explicit long-range electrostatics. PET-MAD's energies favour large dipoles more than r²SCAN's do, so it probably exaggerates differences between layers. The slab's free faces can set its gap. The melt's height is fixed by an assumed volume for each oxide, which the added thickness mostly repeats.", "note": "This is one small glass. Its step scatters from glass to glass by 0.6 to 1.2 V, depending on the layer, so only the mean of many is a prediction. A state's shares are as the DFT code divides it among the atoms, and another division would give other shares.", "zero_of_the_shifts": "The blank only adds HfO₂ to HfO₂, which should shift nothing, yet its vacuum step lies 0.26 ± 0.05 V from that of the stack with no layer, for an unknown cause. So the zero of these shifts is unsure by about that much, and those from the blank were mostly more negative than the measured ones.", "threshold_shift_of_all_cells_V": {"mean": -0.777, "standard_error": 0.092, "cells": 124, "mean_from_the_stack_with_no_layer": -0.517}, "r2SCAN": {"vacuum_step_hafnia_less_silica_eV": -2.293, "slab_gap_eV": 3.957, "highest_filled_state_shares": {"O": 0.95, "Si": 0.05, "Hf": 0.0, "Ca": 0.0, "C": 0.0}, "lowest_empty_state_shares": {"O": 0.39, "Si": 0.0, "Hf": 0.61, "Ca": 0.0, "C": 0.0}, "threshold_shift_V": 0.397, "largest_force_left_eV_per_angstrom": 0.491, "dopants": {"C": {"effective_coordination_number": 2.66, "oxygen_bond_angstrom": 1.251, "share_of_its_oxygens_on_Si": 0.0, "share_of_its_oxygens_on_Hf": 0.64}, "Ca": {"effective_coordination_number": 5.25, "oxygen_bond_angstrom": 2.4, "share_of_its_oxygens_on_Si": 0.43, "share_of_its_oxygens_on_Hf": 0.43}}, "Si_O_Si_bridges": 47, "oxygens_on_one_Si": 3, "O_O_bonds": 0}, "structure_from_the_learned_potentials": {"cell_angstrom": [10.5, 10.5, 30.0], "elements": "O O O O Si Si O Si Si Si Si O O Si O O O O Si O O O Si O O O Si Si O Si Si Si Si O O O O Si O O O Si O Si O O O O Si O O O O O O Si Si O Si O O O O O Si O O O O Si O O Hf O O O O O O O O O O O O O O Hf O Hf O Hf O O Hf O O O O O Hf Hf O Hf O O O O O Hf O Hf Hf Hf O Hf O Hf O Hf O O O O O O Hf Hf Hf O Hf O O O Hf Hf Hf O O O O Hf Hf O O Ca O Ca O O O O O C Ca O C C O O C O Ca O", "tags": "11100110101111110100100100100100010101110111101110000011010011101010010111211112112221122211221212112121222222211222121212121112221211212112111211111111111111111111", "positions_angstrom": [[1.533, 3.374, 10.835], [7.725, 7.059, 13.481], [1.638, 4.312, 13.296], [1.158, 9.436, 7.534], [10.282, 9.322, 8.34], [6.945, 5.806, 12.657], [3.676, 0.193, 12.962], [3.871, 9.848, 6.848], [1.154, 3.014, 12.368], [7.702, 5.45, 6.8], [3.806, 0.234, 9.725], [3.949, 6.808, 10.915], [1.065, 5.912, 11.241], [9.328, 7.49, 13.609], [4.804, 8.344, 12.791], [10.039, 2.928, 12.463], [6.388, 6.367, 6.601], [0.58, 10.369, 12.345], [8.786, 3.986, 9.193], [4.925, 8.612, 6.678], [10.219, 4.662, 9.416], [4.45, 1.598, 9.17], [5.206, 7.167, 7.361], [8.58, 0.025, 11.709], [5.641, 7.363, 8.926], [8.546, 9.056, 5.76], [3.42, 7.698, 12.15], [4.771, 2.083, 7.657], [7.656, 3.997, 6.065], [1.163, 4.751, 10.087], [1.164, 9.407, 5.922], [3.706, 4.853, 8.257], [9.131, 0.048, 6.163], [4.864, 4.929, 9.421], [3.899, 6.18, 7.321], [8.192, 3.351, 10.53], [9.299, 10.493, 7.793], [8.502, 3.292, 12.121], [8.371, 0.178, 14.454], [9.102, 4.369, 16.065], [9.624, 7.906, 7.88], [9.932, 9.64, 11.502], [2.623, 6.69, 13.215], [7.797, 0.593, 13.028], [4.932, 10.055, 10.712], [0.422, 7.996, 5.514], [2.489, 0.596, 10.56], [6.597, 6.254, 11.114], [5.309, 6.333, 10.141], [3.931, 3.467, 7.425], [6.352, 2.299, 7.524], [4.395, 0.877, 6.613], [0.125, 0.099, 5.457], [2.744, 9.601, 5.664], [6.306, 10.357, 13.044], [2.197, 0.157, 12.115], [9.46, 7.758, 6.244], [9.653, 8.215, 12.215], [7.792, 2.586, 6.871], [8.871, 6.288, 6.024], [8.184, 4.759, 12.664], [7.559, 2.172, 12.791], [5.649, 5.282, 13.349], [8.246, 1.367, 5.881], [4.927, 9.92, 12.323], [8.867, 2.793, 8.082], [1.939, 1.738, 12.832], [2.251, 5.004, 8.955], [7.91, 5.144, 8.405], [1.257, 5.835, 12.845], [3.472, 9.816, 8.436], [10.33, 9.428, 9.948], [1.937, 2.118, 18.758], [3.505, 7.98, 18.637], [1.46, 9.461, 24.54], [8.658, 7.803, 18.742], [2.441, 8.897, 11.802], [8.35, 2.248, 20.826], [3.574, 5.924, 20.599], [6.702, 5.963, 24.543], [3.105, 9.439, 20.823], [8.004, 2.991, 17.455], [1.774, 7.711, 22.724], [9.517, 9.466, 24.491], [9.514, 5.97, 24.498], [6.001, 0.771, 18.871], [3.14, 2.506, 20.71], [5.555, 0.714, 24.112], [4.304, 4.221, 22.53], [8.146, 5.967, 23.021], [6.426, 9.004, 17.227], [4.436, 7.867, 20.498], [4.304, 0.714, 22.525], [7.03, 4.216, 22.728], [7.522, 5.916, 19.096], [7.029, 0.715, 22.727], [6.996, 6.248, 17.153], [4.26, 5.973, 24.488], [4.831, 7.361, 15.464], [3.955, 5.551, 17.781], [5.558, 4.215, 24.115], [4.56, 0.691, 20.395], [7.028, 7.715, 22.73], [4.521, 4.003, 20.454], [1.778, 0.714, 22.723], [9.557, 0.715, 22.537], [9.516, 2.465, 24.492], [6.703, 9.465, 24.543], [1.775, 4.217, 22.718], [2.892, 9.463, 23.007], [4.261, 9.466, 24.48], [9.676, 0.688, 20.437], [2.064, 6.438, 18.614], [0.312, 0.713, 24.118], [9.556, 4.217, 22.538], [5.554, 7.714, 24.116], [8.502, 0.527, 18.78], [0.312, 4.214, 24.119], [0.896, 6.712, 20.112], [0.31, 7.712, 24.122], [0.595, 1.968, 20.084], [1.459, 5.96, 24.542], [5.691, 9.488, 20.553], [1.459, 2.467, 24.534], [8.402, 6.194, 20.88], [6.021, 7.272, 19.42], [7.17, 2.335, 19.263], [2.895, 5.965, 23.01], [8.145, 9.465, 23.019], [4.262, 2.466, 24.479], [9.742, 7.743, 20.473], [6.703, 2.465, 24.539], [3.263, 0.584, 18.841], [1.776, 0.438, 15.164], [8.147, 2.465, 23.018], [1.867, 9.509, 18.858], [2.894, 2.466, 23.005], [5.673, 2.369, 20.769], [1.096, 7.967, 17.728], [9.557, 7.712, 22.537], [3.938, 3.422, 18.425], [5.351, 7.312, 17.279], [7.156, 9.485, 19.06], [4.304, 7.713, 22.527], [0.406, 9.498, 20.204], [9.602, 6.64, 16.679], [1.259, 5.394, 16.783], [6.623, 8.729, 14.794], [1.294, 3.111, 16.873], [10.466, 6.307, 13.7], [1.5, 4.329, 18.678], [6.311, 4.333, 19.424], [0.979, 0.478, 17.841], [4.246, 4.286, 17.483], [10.008, 10.375, 15.887], [9.382, 8.224, 15.055], [8.713, 4.029, 17.182], [2.594, 1.272, 15.076], [9.062, 4.789, 18.243], [8.393, 9.421, 20.885], [1.308, 4.26, 17.377], [4.742, 3.986, 16.413], [4.053, 5.384, 14.644], [3.418, 2.072, 15.141]]}, "structure_after_r2SCAN": {"cell_angstrom": [10.5, 10.5, 30.0], "elements": "O O O O Si Si O Si Si Si Si O O Si O O O O Si O O O Si O O O Si Si O Si Si Si Si O O O O Si O O O Si O Si O O O O Si O O O O O O Si Si O Si O O O O O Si O O O O Si O O Hf O O O O O O O O O O O O O O Hf O Hf O Hf O O Hf O O O O O Hf Hf O Hf O O O O O Hf O Hf Hf Hf O Hf O Hf O Hf O O O O O O Hf Hf Hf O Hf O O O Hf Hf Hf O O O O Hf Hf O O Ca O Ca O O O O O C Ca O C C O O C O Ca O", "tags": "11100110101111110100100100100100010101110111101110000011010011101010010111211112112221122211221212112121222222211222121212121112221211212112111211111111111111111111", "positions_angstrom": [[1.6, 3.36, 10.865], [7.729, 7.004, 13.387], [1.67, 4.286, 13.308], [1.158, 9.436, 7.534], [10.282, 9.322, 8.34], [6.969, 5.728, 12.582], [3.688, 0.191, 12.957], [3.871, 9.848, 6.848], [1.184, 2.97, 12.386], [7.702, 5.45, 6.8], [3.813, 0.23, 9.723], [3.977, 6.818, 10.948], [1.044, 5.873, 11.254], [9.321, 7.432, 13.639], [4.769, 8.341, 12.85], [10.073, 2.912, 12.432], [6.388, 6.367, 6.601], [0.57, 10.437, 12.28], [8.786, 3.986, 9.193], [4.925, 8.612, 6.678], [10.232, 4.616, 9.436], [4.45, 1.598, 9.17], [5.206, 7.167, 7.361], [8.553, -0.099, 11.712], [5.641, 7.363, 8.926], [8.546, 9.056, 5.76], [3.398, 7.686, 12.178], [4.771, 2.083, 7.657], [7.656, 3.997, 6.065], [1.179, 4.713, 10.094], [1.164, 9.407, 5.922], [3.706, 4.853, 8.257], [9.131, 0.048, 6.163], [4.851, 4.928, 9.43], [3.899, 6.18, 7.321], [8.192, 3.328, 10.528], [9.299, 10.493, 7.793], [8.524, 3.219, 12.114], [8.354, -0.011, 14.452], [9.204, 3.638, 15.749], [9.624, 7.906, 7.88], [9.954, 9.606, 11.507], [2.607, 6.65, 13.216], [7.809, 0.483, 13.044], [4.927, 10.016, 10.705], [0.422, 7.996, 5.514], [2.508, 0.59, 10.574], [6.633, 6.22, 11.059], [5.312, 6.331, 10.134], [3.931, 3.467, 7.425], [6.352, 2.299, 7.524], [4.395, 0.877, 6.613], [0.125, 0.099, 5.457], [2.744, 9.601, 5.664], [6.296, 10.308, 13.044], [2.199, 0.176, 12.133], [9.46, 7.758, 6.244], [9.789, 8.202, 12.319], [7.792, 2.586, 6.871], [8.871, 6.288, 6.024], [8.205, 4.687, 12.669], [7.626, 2.077, 12.807], [5.662, 5.185, 13.234], [8.246, 1.367, 5.881], [4.923, 9.911, 12.315], [8.867, 2.793, 8.082], [1.964, 1.719, 12.913], [2.251, 5.004, 8.955], [7.91, 5.144, 8.405], [1.247, 5.801, 12.848], [3.472, 9.816, 8.436], [10.326, 9.368, 9.953], [2.129, 1.314, 18.532], [3.693, 7.173, 18.424], [1.66, 8.65, 24.29], [8.838, 7.006, 18.489], [2.416, 8.888, 11.86], [8.55, 1.416, 20.552], [3.773, 5.122, 20.364], [6.903, 5.151, 24.292], [3.29, 8.628, 20.591], [8.336, 2.152, 17.201], [1.975, 6.899, 22.473], [9.718, 8.654, 24.24], [9.715, 5.159, 24.247], [6.236, -0.008, 18.66], [3.357, 1.719, 20.444], [5.756, -0.098, 23.861], [4.505, 3.409, 22.28], [8.347, 5.155, 22.77], [6.544, 8.27, 17.053], [4.631, 7.073, 20.262], [4.505, -0.098, 22.274], [7.231, 3.404, 22.477], [7.706, 5.151, 18.794], [7.23, -0.097, 22.476], [7.076, 5.457, 16.891], [4.461, 5.162, 24.238], [4.787, 6.865, 15.339], [4.119, 4.771, 17.529], [5.759, 3.403, 23.864], [4.768, -0.089, 20.154], [7.229, 6.904, 22.479], [4.714, 3.217, 20.173], [1.978, -0.098, 22.472], [9.757, -0.097, 22.286], [9.717, 1.653, 24.241], [6.904, 8.654, 24.292], [1.976, 3.406, 22.467], [3.093, 8.651, 22.756], [4.462, 8.654, 24.229], [9.893, -0.128, 20.176], [2.231, 5.625, 18.419], [0.513, -0.099, 23.867], [9.756, 3.406, 22.287], [5.755, 6.903, 23.865], [8.749, -0.315, 18.466], [0.513, 3.402, 23.868], [1.076, 5.877, 19.93], [0.51, 6.9, 23.871], [0.826, 1.15, 19.908], [1.659, 5.148, 24.291], [5.875, 8.7, 20.327], [1.66, 1.655, 24.284], [8.575, 5.385, 20.614], [6.226, 6.507, 19.194], [7.374, 1.574, 19.012], [3.096, 5.153, 22.759], [8.345, 8.653, 22.768], [4.462, 1.654, 24.228], [9.923, 6.919, 20.225], [6.904, 1.653, 24.288], [3.46, -0.224, 18.631], [1.611, -0.736, 14.951], [8.347, 1.653, 22.767], [2.054, 8.701, 18.644], [3.094, 1.655, 22.754], [5.877, 1.599, 20.519], [1.286, 7.155, 17.549], [9.758, 6.9, 22.286], [4.123, 2.622, 18.11], [5.467, 6.571, 17.061], [7.341, 8.67, 18.846], [4.505, 6.902, 22.276], [0.592, 8.674, 19.986], [9.772, 6.008, 16.317], [1.333, 4.604, 16.643], [6.427, 8.476, 14.687], [1.267, 2.319, 16.727], [10.445, 6.201, 13.743], [1.69, 3.516, 18.507], [6.516, 3.54, 19.148], [1.151, -0.309, 17.663], [4.262, 3.502, 17.136], [9.72, 10.096, 16.087], [9.31, 7.97, 15.158], [8.914, 3.27, 16.877], [2.53, -0.123, 15.343], [9.236, 4.053, 17.925], [8.584, 8.623, 20.638], [1.378, 3.463, 17.228], [4.46, 3.22, 15.964], [3.954, 4.954, 14.357], [3.438, 0.465, 15.758]]}, "run_times": ["melt and quench of 2 cells with the learned potential PET-MAD, 64 runs (164 atoms): 2,156 to 4,932 s each on 4 vCPUs (AMD EPYC, Intel Xeon).", "r²SCAN relaxation, 125 runs (164 atoms): 141 to 1,114 s each on 16 vCPUs (AMD EPYC, Intel Xeon).", "HSE06 single point, 4 runs (164 atoms): 451 to 696 s each on 16 vCPUs (AMD EPYC)."]}